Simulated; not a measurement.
{"formula": "KCuSnCl6", "space_group": "P-31c", "property": "Mössbauer parameters", "of": {"nucleus": "119Sn"}, "method": {"name": "r²SCAN+rVV10", "program": "dft", "known_error": "In our tests its isomer shifts missed 27 measured ones by 0.12 mm/s on average, and its splittings were typically a quarter off, and too large for tin(II)."}, "notes": ["The parameters are for atoms at rest. Velocities are for the γ ray of 23.87 keV. The splitting has the sign of eQVzz, for the excited level's tabulated quadrupole moment Q of −132 mb (Stone, IAEA, INDC(NDS)-0833, 2021).", "The isomer shift is against CaSnO₃ or SnO₂, from the density at the nucleus by a straight line that is fitted to the measured shifts of 27 sites. How well it ranks similar crystals hasn't been tested.", "Spin–orbit coupling is left out, which can move the gradients at and beside Sn. In our tests it moved some heavy elements' by next to nothing, and Bi's in Bi₂Se₃ by over half.", "The remaining notes are on the crystal's structure and ground state.", "r²SCAN binds monovalent Cu in halides too weakly against divalent Cu and the metal, by 0.3 to 0.5 eV for each Cu atom in our tests against measurement. So it makes the real CuCl, CuBr and CuI unstable, and halides with less Cu too stable.", "r²SCAN+rVV10 puts Cu's and Ag's filled d levels too high, so such a compound's gap is typically 1 to 2 eV too narrow, and can close."], "structure": {"cell": {"a": 6.46, "c": 13.396}, "sites": [["K", "2b", 0, 0, 0], ["Cu", "2c", "1/3", "2/3", 0.25], ["Sn", "2d", "2/3", "1/3", 0.25], ["Cl", "12i", 0.0059, 0.3714, 0.645]], "relaxed_in": "r²SCAN+rVV10", "starting_structure": "a calculated one from the Alexandria database"}, "values": {"sites": {"Sn": {"isomer_shift_mm_per_s": 0.88, "quadrupole_splitting_mm_per_s": -0.01, "Vzz_1e21_V_per_m2": 0.134, "asymmetry": 0, "Vzz_axis": "along c"}}}, "ground_state": {"method": "r²SCAN+rVV10", "program": "dft", "energy_above_hull_meV_per_atom": 49, "magnetic_order": "none"}, "notes_on_the_results": {"notes": ["By Löwdin's projections, Sn's valence shell holds 1.10 s and 1.74 p electrons, of which the p orbital along the axis of Vzz holds 0.58 electrons, and the two across it 0.58 each on average. These counts move charge from anions to cations, so they compare only between sites with like neighbours, and to about 0.03 electron. In our tests an imbalance of under 0.2 electron followed the gradient poorly. In a few test crystals an s electron was worth about +3.6 mm/s of shift, and a p electron −0.4."]}, "run_times": {"this_property": ["r²SCAN+rVV10 single point with electric field gradients (18 atoms, 108 k-points): 16 s on 16 vCPUs (Intel Xeon).", "r²SCAN+rVV10 single point (18 atoms, 108 k-points): 17 s on 16 vCPUs (Intel Xeon).", "Together these used 8.8 vCPU-minutes."]}}